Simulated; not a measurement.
{"formula": "AgAuTe4", "space_group": "P2/c", "property": "the elastic constants, and the bulk, shear and Young's moduli, in HSE06+D3", "method": {"name": "small strains in HSE06, starting from the crystal as relaxed in HSE06+D3", "program": "dft", "run_in": "HSE06+D3", "as_run": ["The DFT code strained the relaxed crystal in HSE06+D3. Its stresses are corrected for a coarse k-mesh by runs of r²SCAN+rVV10. r²SCAN has next to no gap there, so that correction is rough."], "in_general": "The crystal is relaxed in HSE06, with D3 dispersion if its ground state is in HSE06+D3 or has layers, chains or molecules, and strained slightly along each independent direction, in its magnetic order. Each cell's atoms are relaxed on a coarse k-mesh, and r²SCAN's change of stress on a fine one corrects for that, except in magnetic, correlated or nearly gapless insulators. The moduli are Hill's means at 0 K. The DFT code relaxes the crystal and each strained cell's atoms, and gives the stresses. Our own scripts combine them and fit the constants.", "caveats": ["Those differ slightly, which adds to the error of any difference between the runs, and can by itself fail a check."]}, "caution": "Some of these results are doubtful; see the notes after them.", "values": {"bulk_modulus_in_HSE06+D3_in_GPa": 46, "shear_modulus_in_HSE06+D3_in_GPa": 26, "Young's_modulus_in_HSE06+D3_in_GPa": 66}, "structure": {"cell": {"a": 8.821, "b": 4.381, "c": 9.992, "beta": 124.18}, "sites": [["Ag", "2e", 0, 0.0348, 0.25], ["Au", "2b", 0.5, 0.5, 0], ["Te", "4g", 0.2027, 0.4793, 0.2012], ["Te", "4g", 0.3089, 0.0917, 0.0478]], "relaxed_in": "HSE06+D3", "starting_structure": "a measured one from the Crystallography Open Database"}, "notes_on_the_results": {"notes": ["The DFT code strained the relaxed crystal in HSE06+D3. Its stresses are corrected for a coarse k-mesh by runs of r²SCAN+rVV10. r²SCAN has next to no gap there, so that correction is rough.", "Elastic constants in GPa (atoms relaxed under strains of about 2%, x along a and y in the plane of a and b): C₁₁ = 76.3, C₁₂ = 36.9, C₁₃ = 27.9, C₂₂ = 57.2, C₂₃ = 22.0, C₃₃ = 114, C₄₄ = 21.0, C₅₅ = 31.8, C₆₆ = 43.4, C₁₅ = −5.5, C₂₅ = −7.7, C₃₅ = 15.7, C₄₆ = −12.1.", "A polycrystal, by Hill's mean: bulk modulus 45.5 GPa, shear modulus 26.3 GPa, Young's modulus 66.1 GPa, Poisson's ratio 0.26.", "A strain moves atoms by up to 0.06 Å, so a constant may depend on the strain's size.", "With 30 k-points on the coarse mesh in place of 16, the bulk and shear moduli are 45.4 and 26.3 GPa, and single strains' stiffnesses move by up to 3%.", "Held at the hybrid's lattice and not its own, and with its atoms relaxed, r²SCAN+rVV10 gives a bulk modulus of 49.8 GPa and a shear modulus of 26.2 GPa."], "on_the_method": {"caveats": ["With 30 k-points on the coarse mesh in place of 16, the bulk and shear moduli are 45.4 and 26.3 GPa, and single strains' stiffnesses move by up to 3%."]}}, "run_times": {"this_calculation": ["r²SCAN+rVV10 relaxation in a fixed cell for the elastic constants, 9 runs (12 atoms, 637 k-points): from 2.4 min to 6.8 min (both of those: 6 steps) on 16 vCPUs, summing to 40 min.", "HSE06+D3 relaxation in a fixed cell for the elastic constants, 4 runs (12 atoms, 16 k-points): from 27 s to 36 s (both of those: 5 steps) on 16 vCPUs (AMD EPYC), summing to 2.1 min.", "HSE06+D3 relaxation in a fixed cell for the elastic constants, 4 runs (12 atoms, 16 k-points): from 2.7 min (4 steps) to 6.2 min (5 steps) on 16 vCPUs, summing to 20 min.", "r²SCAN+rVV10 single point for the elastic constants, 16 runs (12 atoms): from 7 s (16 k-points) to 11 s (30 k-points) on 4 vCPUs (AMD EPYC), summing to 2.4 min.", "r²SCAN+rVV10 single point for the elastic constants, 8 runs (12 atoms, 637 k-points): 24 to 66 s each on 16 vCPUs, summing to 5.1 min.", "HSE06+D3 single point for the elastic constants, 8 runs (12 atoms, 30 k-points): 22 to 37 s each on 16 vCPUs, summing to 3.6 min.", "Together these used 19 vCPU-hours."]}}